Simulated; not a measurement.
{"formula": "YbP", "space_group": "Fm-3m", "property": "formation and cohesive energy", "units": {"formation energy": "eV per atom", "cohesive energy": "eV per atom"}, "notes": ["These energies are for 0 K, without zero-point motion, and without spin–orbit coupling unless their method names it.", "The starting structure is a calculated one from the Materials Project, with 2 atoms in the primitive cell.", "Each ground state has the lowest of a few collinear magnetic orders, which needn't be the real crystal's.", "A method without structure_from relaxed the crystal itself. Its time sums all of its runs on this crystal, with any search of magnetic orders. A method with structure_from starts from that ground state, whose runs its time leaves out, and so does one with relaxed_again_from, which then relaxes the crystal by its own method. Runs on elements and free atoms, which many crystals share, are mostly left out too. Machines differ, so like runs' times can differ severalfold. K-points are counted before symmetry."], "notes_on_several_methods": [{"methods": ["r²SCAN", "r²SCAN+D3", "r²SCAN+D4", "r²SCAN+rVV10", "r²SCAN+rVV10, corrected for spin–orbit coupling", "r²SCAN, corrected for spin–orbit coupling"], "note": "r²SCAN binds trivalent Yb too weakly, by about 0.6 eV for each Yb atom beyond its usual error, and a compound of divalent Yb too weakly as well, in our tests against measurement. It also puts Yb's filled 4f levels too high, which narrows the gap of a compound of divalent Yb or closes it."}], "calculated": {"the local density approximation": [{"method": "LDA", "program": "our DFT code", "notes": ["Its PAW files were made for PBE, and in tests two programs' LDA formation energies typically differed by 0.01 eV per atom, and by 0.02 in oxides."], "values": {"formation energy": -1.289}, "magnetic_order": "none", "vCPU_hours": 0.09, "longest_run": "Our DFT code, LDA single point (4 atoms, 864 k-points, spin-polarised, light settings): 21 s on 4 vCPUs (AMD EPYC)"}], "GGAs": [{"method": "AM05", "program": "VASP 6.6.1", "values": {"formation energy": -1.208}, "magnetic_order": "none"}, {"method": "BLYP", "program": "our DFT code", "values": {"formation energy": -1.202}, "magnetic_order": "none", "vCPU_hours": 0.071, "longest_run": "Our DFT code, BLYP single point (2 atoms, 11×11×11 k-mesh, spin-polarised, light settings): 10 s on 4 vCPUs (Intel Xeon)"}, {"method": "PBE", "program": "our DFT code", "values": {"formation energy": -1.193}, "magnetic_order": "none", "vCPU_hours": 0.078, "longest_run": "Our DFT code, PBE single point (4 atoms, 864 k-points, spin-polarised, light settings): 23 s on 4 vCPUs (AMD EPYC)"}, {"method": "PBEsol", "program": "our DFT code", "values": {"formation energy": -1.248}, "magnetic_order": "none", "vCPU_hours": 0.11, "longest_run": "Our DFT code, PBEsol single point (4 atoms, 864 k-points, spin-polarised, light settings): 47 s on 4 vCPUs (Intel Xeon)"}, {"method": "revPBE", "program": "our DFT code", "values": {"formation energy": -1.143}, "magnetic_order": "none", "vCPU_hours": 0.086, "longest_run": "Our DFT code, revPBE single point (4 atoms, 864 k-points, spin-polarised, light settings): 23 s on 4 vCPUs (AMD EPYC)"}, {"method": "RPBE", "program": "our DFT code", "values": {"formation energy": -1.125}, "magnetic_order": "none", "vCPU_hours": 0.12, "longest_run": "Our DFT code, RPBE single point (4 atoms, 864 k-points, spin-polarised, light settings): 59 s on 4 vCPUs (Intel Xeon)"}], "GGAs with dispersion forces": [{"method": "BEEF-vdW", "program": "VASP 6.6.1", "values": {"formation energy": -1.132}, "magnetic_order": "none"}, {"method": "optB86b-vdW", "program": "VASP 6.6.1", "values": {"formation energy": -1.272}, "magnetic_order": "none"}, {"method": "optB88-vdW", "program": "VASP 6.6.1", "values": {"formation energy": -1.288}, "magnetic_order": "none"}, {"method": "PBE+D3", "program": "our DFT code", "values": {"formation energy": -1.267}, "magnetic_order": "none", "vCPU_hours": 0.097, "longest_run": "Our DFT code, PBE+D3 relaxation (2 atoms, 12×12×12 k-mesh, 5 steps): 19 s on 4 vCPUs (Intel Xeon)"}, {"method": "rev-vdW-DF2", "program": "VASP 6.6.1", "values": {"formation energy": -1.256}, "magnetic_order": "none"}, {"method": "revPBE+D3", "program": "our DFT code", "values": {"formation energy": -1.272}, "magnetic_order": "none", "vCPU_hours": 0.084, "longest_run": "Our DFT code, revPBE+D3 single point (4 atoms, 864 k-points, spin-polarised, light settings): 22 s on 4 vCPUs (AMD EPYC)"}, {"method": "rVV10", "program": "VASP 6.6.1", "values": {"formation energy": -1.225}, "magnetic_order": "none"}, {"method": "vdW-DF-cx", "program": "VASP 6.6.1", "values": {"formation energy": -1.276}, "magnetic_order": "none"}, {"method": "vdW-DF2", "program": "VASP 6.6.1", "values": {"formation energy": -1.216}, "magnetic_order": "none"}, {"method": "vdW-DF3-opt2", "program": "VASP 6.6.1", "values": {"formation energy": -1.26}, "magnetic_order": "none"}], "meta-GGAs": [{"method": "LAK", "program": "VASP 6.6.1", "values": {"formation energy": -1.387}, "magnetic_order": "antiferromagnetic, undecided"}, {"method": "OFR2", "program": "VASP 6.6.1", "notes": ["In our tests this functional took one or more elements, which it isn't run on, to energies that seem too low by over 0.1 eV per atom. A compound could do the same."], "values": {"formation energy": -1.364}, "magnetic_order": "none"}, {"method": "revTPSS", "program": "VASP 6.6.1", "notes": ["In our tests this functional took one or more elements, which it isn't run on, to energies that seem too low by over 0.1 eV per atom. A compound could do the same."], "values": {"formation energy": -1.346}, "magnetic_order": "antiferromagnetic, undecided"}, {"method": "r²SCAN", "program": "our DFT code", "values": {"formation energy": -1.442, "cohesive energy": 4.15}, "magnetic_order": "ferromagnetic, undecided", "vCPU_hours": 1.9, "longest_run": "Our DFT code, r²SCAN relaxation (4 atoms, 2,916 k-points, spin-polarised, 4 steps): 2.1 min on 16 vCPUs (AMD EPYC)"}, {"method": "r²SCAN", "program": "VASP 6.6.1", "values": {"formation energy": -1.44, "cohesive energy": 4.17}, "magnetic_order": "antiferromagnetic"}, {"method": "r²SCAN+D3", "program": "our DFT code", "values": {"formation energy": -1.478}, "magnetic_order": "antiferromagnetic", "vCPU_hours": 0.54, "longest_run": "Our DFT code, r²SCAN+D3 single point (4 atoms, 864 k-points, spin-polarised, light settings): 73 s on 4 vCPUs (Intel Xeon)"}, {"method": "r²SCAN+D4", "program": "our DFT code", "values": {"formation energy": -1.467}, "magnetic_order": "ferromagnetic, undecided", "vCPU_hours": 1.6, "longest_run": "Our DFT code, r²SCAN+D4 relaxation (4 atoms, 2,916 k-points, spin-polarised, 5 steps): 2.5 min on 16 vCPUs (AMD EPYC)"}, {"method": "r²SCAN+rVV10", "program": "our DFT code", "values": {"formation energy": -1.469, "cohesive energy": 4.36}, "magnetic_order": "antiferromagnetic", "vCPU_hours": 0.51, "longest_run": "Our DFT code, r²SCAN+rVV10 single point (4 atoms, 864 k-points, spin-polarised, light settings): 42 s on 4 vCPUs (AMD EPYC)"}, {"method": "SCAN", "program": "VASP 6.6.1", "values": {"formation energy": -1.373}, "magnetic_order": "antiferromagnetic, undecided"}, {"method": "r²SCAN+rVV10, corrected for spin–orbit coupling", "program": "our DFT code", "structure_from": "r²SCAN+rVV10", "spin_orbit_shift_from": {"formation energy": "r²SCAN+rVV10+SOC in our DFT code"}, "values": {"formation energy": -1.528}, "vCPU_hours": 0.5, "longest_run": "Our DFT code, r²SCAN+rVV10+SOC single point with density of states (4 atoms, 1,728 k-points): 1.9 min on 16 vCPUs (AMD EPYC)"}, {"method": "r²SCAN, corrected for spin–orbit coupling", "program": "our DFT code", "structure_from": "r²SCAN", "spin_orbit_shift_from": {"formation energy": "r²SCAN+SOC in our DFT code"}, "values": {"formation energy": -1.506}, "vCPU_hours": 7.8, "longest_run": "Our DFT code, r²SCAN+SOC single point with density of states (4 atoms, 1,728 k-points): 29 min on 16 vCPUs (AMD EPYC)"}], "hybrid functionals": [{"method": "B3LYP", "program": "our DFT code", "values": {"formation energy": -1.267}, "magnetic_order": "antiferromagnetic, undecided", "vCPU_hours": 2.9, "longest_run": "Our DFT code, B3LYP relaxation (4 atoms, 256 k-points, spin-polarised, 4 steps): 4.6 min on 16 vCPUs (AMD EPYC)"}, {"method": "HSE06", "program": "our DFT code", "values": {"formation energy": -1.158}, "magnetic_order": "ferromagnetic, undecided", "vCPU_hours": 3.7, "longest_run": "Our DFT code, HSE06 relaxation (4 atoms, 256 k-points, spin-polarised, 5 steps): 5.2 min on 16 vCPUs (AMD EPYC)"}, {"method": "HSE06+D3", "program": "our DFT code", "values": {"formation energy": -1.473}, "magnetic_order": "ferromagnetic", "vCPU_hours": 7.5, "longest_run": "Our DFT code, HSE06+D3 relaxation (4 atoms, 512 k-points, spin-polarised, 5 steps): 11 min on 16 vCPUs (AMD EPYC)"}, {"method": "HSEsol", "program": "our DFT code", "values": {"formation energy": -1.196}, "magnetic_order": "ferromagnetic, undecided", "vCPU_hours": 6.4, "longest_run": "Our DFT code, HSEsol relaxation (4 atoms, 256 k-points, spin-polarised, 5 steps): 18 min on 16 vCPUs (Intel Xeon)"}, {"method": "PBE0", "program": "our DFT code", "values": {"formation energy": -1.156}, "magnetic_order": "ferromagnetic, undecided", "vCPU_hours": 4.8, "longest_run": "Our DFT code, PBE0 relaxation (4 atoms, 256 k-points, spin-polarised, 5 steps): 9.7 min on 16 vCPUs (Intel Xeon)"}, {"method": "HSE06, corrected for spin–orbit coupling", "program": "our DFT code", "structure_from": "HSE06", "spin_orbit_shift_from": {"formation energy": "r²SCAN+SOC in our DFT code"}, "values": {"formation energy": -1.22}, "vCPU_hours": 5.5, "longest_run": "Our DFT code, r²SCAN+SOC single point with density of states (4 atoms, 1,728 k-points): 21 min on 16 vCPUs (AMD EPYC)"}]}, "without_a_value": [{"methods": ["r²SCANh in our DFT code", "r²SCAN0 in our DFT code"], "why": "It gave no result. The electrons did not reach self-consistency."}, {"methods": ["MS2 in VASP"], "why": "It gave no result. The electrons settled in another state when the bands were calculated."}], "notes_on_the_results": {"notes_on_several_methods": [{"methods": ["LDA", "AM05", "BLYP", "PBE", "PBEsol", "revPBE", "RPBE", "BEEF-vdW", "optB86b-vdW", "optB88-vdW", "PBE+D3", "rev-vdW-DF2", "revPBE+D3", "rVV10", "vdW-DF-cx", "vdW-DF2", "vdW-DF3-opt2", "OFR2", "revTPSS", "r²SCAN", "r²SCAN+D3", "r²SCAN+D4", "r²SCAN+rVV10", "r²SCAN+rVV10, corrected for spin–orbit coupling", "r²SCAN, corrected for spin–orbit coupling", "HSE06", "HSE06+D3", "HSE06, corrected for spin–orbit coupling"], "note": "Its formation energy is from fcc Yb (space group Fm-3m) and black P (space group Cmce; measured enthalpies usually start from red P or else from white P, which lies higher)."}]}}